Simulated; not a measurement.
{"material": "amorphous Sb₅₀Se₅₀", "family": "selector and phase-change alloys", "design": {"base": "Se", "second": "Sb", "second_percent": 50, "third": null, "third_percent": 0, "fourth": null, "fourth_percent": 0}, "nominal_atomic_percent": {"Sb": 50.0, "Se": 50.0}, "method": "One cell of this glass, which learned potentials quenched from the melt and DFT then relaxed. One cell's values scatter about the glass's. The melts were cooled under a load, which was chosen to bring six trial glasses near their measured densities. So fast a quench leaves more disorder than a real glass has, and the composition may really crystallise or unmix. VASP then calculated the cells in r²SCAN+rVV10 at one k-point, without spin. A cell counts as relaxed if no force is over 0.15 eV/Å. A learned potential proposes how the ions follow a strain or a field, and directions in which it slides are pinned. That can leave one cell's modulus a fifth too high. The moduli are Voigt's averages, an upper bound. Neighbours are counted within 0.4 Å of the sum of their covalent radii but not across four-membered rings, and their means are over the atoms. The mean bond length averages each kind of bond's median. The formation energy is from the elements' crystals and molecules, whose runs had their own cutoff and k-meshes, with no correction. The electrons' responses are plain r²SCAN's. The spectrum is of independent electrons on a finer mesh, with the empty bands raised by HSE06's shift. Tauc's line is fitted where α is 100,000 to 400,000 per cm. The index is at 1550 nm, from that spectrum alone. The index leaves out the defects' absorption, below the Tauc gap or under 0.25 eV in r²SCAN. A nearly gapless cell's index can be a fifth from the others'.", "check_against_measurements": {"summary": "Against measurements on chalcogenide films and glasses, this method's mean error, and its root-mean-square error in a change, were: density 3% low and 4% (32 cases, and 1 with no value); Young's modulus 14% low and 20% (32 cases); index 7% high and 11% (18 cases); dielectric constant κ 4% high and 24% (8 cases, and 2 with no value); Tauc gap 22% low and 29% (27 cases). Over amorphous materials of all sorts, they were 1% high and 2% for 50 bond lengths, and 1% high and 13% for 53 coordination numbers. Between like materials the Tauc gap did no better than predicting no change. There were too few cases to judge dielectric constant κ. No formation energy or thermal conductivity was compared.", "properties": {"density": {"bar": "met", "least_change_taken_as_resolved": "10%"}, "Young's modulus": {"bar": "missed, with an error in a change of 20%, against a bar of 13% and 44% for predicting no change", "least_change_taken_as_resolved": "22%"}, "refractive index": {"bar": "missed, with an error in a change of 11%, against a bar of 3.5% and 22% for predicting no change", "least_change_taken_as_resolved": "13%"}, "mean bond length": {"bar": "missed, with an error in a change of 2.7% among films, against a bar of 2% and 22% for predicting no change", "least_change_taken_as_resolved": "4%"}, "mean coordination number": {"bar": "missed, with an error in a change of 13% (15% among films), against a bar of 10% and 69% for predicting no change", "least_change_taken_as_resolved": "17%"}}, "failed": {"Tauc gap, between like materials": "an error in a change of 29%, against a bar of 9% and 24% for predicting no change"}}, "atoms_in_the_cell": {"Sb": 50, "Se": 50}, "density_g_per_cm3": 5.388, "youngs_modulus_gpa": 21.611, "mean_coordination": 2.6, "mean_bond_length_angstrom": 2.695, "formation_energy_ev_per_atom": -0.133, "bulk_modulus_gpa": 17.579, "shear_modulus_gpa": 8.343, "failures": [], "structure_from_the_learned_potential": {"cubic_cell_side_angstrom": 14.417, "positions_angstrom": {"Sb": [[6.913, 12.909, 6.966], [3.99, 7.652, 12.661], [8.013, 2.15, 12.392], [4.788, 4.887, 5.941], [5.175, 8.96, 0.507], [1.551, 3.317, 2.167], [7.869, 1.996, 4.487], [8.847, 11.094, 3.618], [10.526, 13.996, 6.035], [6.703, 5.434, 2.629], [14.274, 8.803, 8.438], [10.5, 3.672, 7.018], [13.806, 5.285, 12.081], [2.963, 12.525, 6.244], [9.361, 7.869, 7.576], [11.803, 7.498, 9.083], [8.302, 1.046, 7.185], [12.503, 10.573, 3.96], [3.203, 7.323, 1.85], [5.644, 5.622, 9.417], [2.5, 10.598, 10.142], [10.338, 8.199, 11.626], [1.379, 13.533, 12.252], [0.837, 9.774, 4.409], [4.345, 1.231, 12.606], [12.841, 1.674, 10.76], [9.563, 5.324, 14.022], [11.997, 13.098, 0.452], [13.618, 7.232, 0.944], [12.615, 4.675, 8.768], [10.291, 4.708, 10.551], [3.555, 11.309, 0.135], [13.959, 7.533, 5.862], [5.282, 10.955, 10.54], [13.599, 1.009, 14.325], [5.141, 9.957, 4.007], [0.077, 4.63, 5.725], [5.338, 5.287, 13.7], [1.352, 10.661, 12.79], [8.583, 11.616, 12.308], [14.209, 13.317, 7.659], [10.611, 2.777, 3.582], [10.505, 11.367, 9.025], [4.634, 1.992, 4.285], [0.872, 14.192, 3.107], [2.69, 4.979, 9.414], [8.278, 13.936, 1.279], [2.168, 2.071, 9.46], [4.671, 14.347, 2.123], [10.158, 7.575, 2.488]], "Se": [[11.584, 8.266, 5.083], [2.145, 5.805, 6.955], [13.663, 13.391, 5.133], [11.613, 9.532, 1.586], [1.064, 6.644, 10.61], [10.619, 13.918, 2.545], [5.246, 12.302, 12.779], [0.204, 1.818, 7.878], [13.301, 13.528, 11.432], [13.278, 10.756, 7.079], [8.632, 9.295, 9.656], [8.602, 5.569, 8.648], [0.748, 5.569, 3.379], [5.302, 3.388, 8.024], [6.935, 12.775, 4.335], [5.538, 7.052, 7.28], [2.525, 0.656, 0.906], [9.578, 2.281, 10.18], [7.516, 8.922, 4.26], [0.751, 2.56, 11.635], [11.679, 5.577, 1.616], [7.47, 4.982, 12.172], [8.43, 3.82, 1.466], [6.011, 1.612, 0.079], [11.994, 1.884, 5.692], [5.928, 8.465, 11.111], [12.941, 7.768, 12.825], [9.36, 11.317, 6.699], [4.5, 10.447, 6.534], [7.432, 4.588, 5.062], [7.843, 11.368, 1.18], [3.62, 3.822, 12.428], [1.957, 2.227, 4.586], [9.289, 13.981, 13.258], [4.052, 7.58, 4.274], [13.543, 2.171, 2.256], [4.589, 3.961, 2.41], [0.769, 5.341, 14.287], [4.58, 0.046, 6.688], [2.997, 12.526, 3.606], [8.664, 7.645, 0.219], [11.82, 2.45, 13.112], [14.119, 12.182, 1.67], [11.037, 10.617, 12.272], [10.953, 5.064, 4.865], [11.698, 13.923, 8.378], [1.485, 9.307, 1.873], [6.238, 1.295, 10.776], [2.607, 13.239, 9.931], [8.748, 12.98, 10.066]]}}, "structure_relaxed_by_dft": {"cubic_cell_side_angstrom": 14.57, "positions_angstrom": {"Sb": [[6.8, 13.067, 7.297], [3.972, 7.654, 12.955], [8.383, 2.014, 12.563], [4.921, 5.2, 5.925], [5.223, 9.043, 0.57], [1.689, 3.435, 2.242], [8.185, 1.369, 4.292], [8.633, 11.61, 3.755], [10.558, 13.998, 6.144], [6.748, 5.789, 2.647], [14.465, 8.496, 7.691], [10.737, 3.496, 7.208], [14.209, 5.426, 12.276], [2.878, 12.723, 6.446], [9.861, 7.467, 7.522], [12.256, 7.447, 9.217], [8.333, 1.033, 7.151], [12.695, 11.08, 3.59], [3.194, 7.503, 2.016], [5.496, 5.497, 9.506], [2.292, 10.739, 10.292], [9.367, 8.561, 11.715], [1.357, 13.605, 12.487], [0.631, 9.843, 4.372], [4.545, 1.203, 12.787], [13.191, 1.576, 10.834], [9.581, 5.53, 14.195], [12.236, 13.489, 0.3], [13.81, 7.295, 0.949], [12.808, 4.616, 9.016], [10.484, 4.679, 10.729], [3.725, 11.437, 0.044], [13.524, 7.55, 5.083], [5.147, 10.779, 10.48], [13.95, 1.232, 14.479], [5.053, 10.275, 4.173], [0.345, 3.953, 5.752], [5.465, 5.274, 13.845], [1.387, 10.719, 13.018], [8.769, 11.272, 12.589], [14.193, 13.071, 7.843], [10.592, 3.014, 3.706], [10.434, 11.313, 9.157], [5.32, 2.134, 4.305], [0.839, 14.465, 3.306], [2.598, 4.938, 9.411], [8.683, 0.004, 1.262], [2.35, 1.913, 9.382], [4.822, 0.053, 2.19], [10.33, 7.887, 2.539]], "Se": [[11.344, 8.993, 5.042], [1.957, 5.676, 7.018], [13.808, 13.455, 5.32], [11.851, 9.694, 1.405], [1.346, 6.779, 10.758], [11.012, 14.297, 2.465], [5.414, 12.1, 12.71], [0.372, 1.623, 7.872], [13.485, 13.556, 11.558], [13.088, 10.671, 7.269], [8.647, 9.188, 9.168], [8.832, 5.393, 8.801], [0.839, 5.526, 3.65], [5.41, 3.448, 7.887], [6.555, 12.919, 4.686], [5.435, 7.185, 7.577], [2.556, 0.734, 1.145], [9.866, 2.185, 10.379], [7.478, 9.302, 4.217], [1.018, 2.251, 11.653], [11.779, 5.79, 1.822], [7.541, 5.355, 12.334], [8.446, 4.102, 1.52], [6.096, 1.554, 0.226], [12.117, 1.857, 5.604], [5.709, 8.324, 11.131], [12.971, 7.596, 13.046], [9.292, 11.61, 6.803], [4.32, 10.567, 6.698], [7.422, 5.344, 5.063], [7.696, 12.138, 1.366], [3.857, 3.754, 12.473], [2.068, 2.263, 4.683], [9.63, 14.357, 13.366], [4.019, 7.835, 4.436], [13.756, 2.422, 2.188], [4.813, 4.02, 2.525], [0.985, 5.448, 14.518], [4.519, 0.059, 6.99], [2.92, 12.857, 3.823], [8.783, 7.889, 0.204], [12.273, 2.648, 13.109], [14.317, 12.461, 1.626], [11.192, 10.404, 12.139], [10.902, 5.174, 5.247], [11.748, 13.96, 8.5], [1.503, 9.511, 1.903], [6.49, 1.11, 11.047], [2.651, 13.39, 10.189], [8.579, 12.685, 10.383]]}}, "run_times": ["melt and quench on a learned NEP in LAMMPS, and an anneal on PET-MAD-S 1.6, 6 runs (100 atoms): 675 to 1,226 s each on 4 vCPUs (AMD EPYC, Intel Xeon).", "r²SCAN+rVV10 relaxation in VASP, 5 runs (100 atoms): 433 to 1,209 s each on 16 vCPUs (AMD EPYC, Intel Xeon).", "r²SCAN response to a field in VASP, 2 runs (100 atoms): 1,464 to 2,997 s each on 16 vCPUs (AMD EPYC, Intel Xeon).", "r²SCAN+rVV10 force constants in VASP, 2 runs (100 atoms): 423 to 739 s each on 16 vCPUs (AMD EPYC, Intel Xeon).", "r²SCAN+rVV10 elastic constants in VASP, 5 runs (100 atoms): 713 to 1,429 s each on 16 vCPUs (AMD EPYC, Intel Xeon).", "HSE06 levels in VASP, 3 runs (100 atoms): 148 to 236 s each on 16 vCPUs (AMD EPYC, Intel Xeon).", "r²SCAN optical spectrum in VASP, 3 runs (100 atoms): 549 to 749 s each on 16 vCPUs (AMD EPYC, Intel Xeon).", "r²SCAN response to a field in VASP, with no result: 5,948 s on 16 vCPUs (AMD EPYC)."]}